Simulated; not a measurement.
{"formula": "MoO(SO4)", "space_group": "P-1", "property": "band gap and magnetic moments under pressure", "method": {"name": "r²SCAN+U (U = 2.7 eV on Mo), from cells of slightly less and more volume with the shape and atoms relaxed, at 0 K", "program": "dft", "known_error": "In our tests of r²SCAN on nine mostly stiff crystals without moments, the gap's dE/d ln V was on average 1.0 eV from the measured one and its dE/dP 7 meV per GPa, though a soft crystal's error per GPa can be many times that, and those tests say nothing of a magnet's slopes."}, "notes": ["The remaining notes are on the crystal's structure and ground state.", "The gap in r²SCAN+U may be too narrow, but a U on Mo or W can also open a gap in a crystal that is really a metal.", "r²SCAN+U can choose the wrong magnetic order, or give one to a crystal that really has none."], "values": {"gap_slope_with_pressure_meV_per_GPa": -30.4, "gap_slope_with_log_volume_eV": 1.39, "least_direct_gap_slope_with_log_volume_eV": 1.39, "log_moment_slope_with_log_volume": 0.0, "hydrostatic_bulk_modulus_GPa": 45.6}, "structure": {"cell": {"a": 5.181, "b": 5.268, "c": 7.367, "alpha": 110.07, "beta": 108.97, "gamma": 92.44}, "sites": [["Mo", "1a", 0, 0, 0], ["Mo", "1g", 0, 0.5, 0.5], ["S", "2i", 0.396, 0.1415, 0.7522], ["O", "2i", 0.0645, 0.2954, 0.236], ["O", "2i", 0.2946, 0.1865, 0.9258], ["O", "2i", 0.2767, 0.8687, 0.5865], ["O", "2i", 0.2987, 0.8258, 0.164], ["O", "2i", 0.3351, 0.3565, 0.6688]], "relaxed_in": "r²SCAN+U (U = 2.7 eV on Mo)", "starting_structure": "a calculated one from the Alexandria database"}, "ground_state": {"method": "r²SCAN+U", "program": "dft", "energy_above_hull_meV_per_atom": 0, "band_gap_eV": 1.58, "magnetic_order": "antiferromagnetic"}, "notes_on_the_results": {"notes": ["With 2% less and more volume (steps of 0.02 in ln V), and the shape and atoms relaxed, in the same magnetic order, the pressure changes by +0.99 and −0.84 GPa, which is a bulk modulus of 45.6 GPa. Each 1% of volume changes a by 0.40%, b by 0.43% and c by 0.33%, and the angles too.", "The r²SCAN+U gap changes by −26 meV when squeezed and by +30 meV when stretched, so dE/d ln V is 1.39 eV and dE/dP is −30.4 meV per GPa.", "The gap stays direct, so the least direct gap has nearly the same slope.", "The integral of the spin density's size, which is 0.33 μB per atom, changes by −0.01% when squeezed and by −0.01% when stretched, so d ln m/d ln V is 0.00."]}, "run_times": {"this_property": ["r²SCAN+U relaxation in a fixed cell, 9 runs (28 atoms, 120 k-points, spin-polarised): from 46 s (2 steps) to 93 s (7 steps) on 16 vCPUs (AMD EPYC), summing to 11 min.", "r²SCAN+U single point with band energies, 3 runs (28 atoms, 120 k-points, bands at 37 k-points, spin-polarised): 36 to 41 s each on 16 vCPUs (AMD EPYC), summing to 1.9 min.", "Together these used 3.5 vCPU-hours."]}}